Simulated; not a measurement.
{"formula": "Zr3Mn2Ni4", "space_group": "P-1", "property": "electric field gradients and quadrupole couplings", "method": {"name": "r²SCAN", "program": "our DFT code", "known_error": "In our tests on 74 crystals, none a known magnet or with a U, 83 quadrupole couplings lay typically 10% from the measured ones, but small ones can be far off, and in four salts with nearly degenerate d orbitals Fe's Mössbauer splittings were mostly 1.6 to 3 times too large."}, "notes": ["The gradients are for atoms at rest. Vzz is the tensor's principal value of largest size. A coupling is the size of eQVzz/h, for the isotope's tabulated quadrupole moment Q (Stone, IAEA, INDC(NDS)-0833, 2021). A site's number counts its element's sites in the structure's order.", "The gradients are those of the magnetic state, whose order, uneven filling of the orbitals or slight distortion can give a site a gradient or an asymmetry that the structure's symmetry forbids. Where it makes a site's atoms differ, the largest is given. An NQR line leaves out the hyperfine field of that order, which would split it.", "The remaining notes are on the crystal's structure and ground state.", "r²SCAN can give a metal moments that are too large, or that the real one lacks, and can choose the wrong order."], "caution": "Some of these results are doubtful; see the notes after them.", "structure": {"cell": {"a": 5.016, "b": 4.973, "c": 12.206, "alpha": 89.2, "beta": 90.54, "gamma": 119.86}, "sites": [["Zr", "2i", 0.1522, 0.8333, 0.7887], ["Zr", "2i", 0.1676, 0.8325, 0.5395], ["Zr", "2i", 0.4875, 0.4979, 0.8738], ["Mn", "1a", 0, 0, 0], ["Mn", "1d", 0.5, 0, 0], ["Mn", "2i", 0.3371, 0.6671, 0.3331], ["Ni", "1c", 0, 0.5, 0], ["Ni", "1h", 0.5, 0.5, 0.5], ["Ni", "2i", 0.1701, 0.8365, 0.1673], ["Ni", "2i", 0.1638, 0.3342, 0.6645], ["Ni", "2i", 0.3373, 0.1664, 0.3348]], "relaxed_in": "r²SCAN", "starting_structure": "a calculated one from the Materials Project"}, "values": {"sites": {"Zr1": {"Vzz_1e21_V_per_m2": -1.22, "asymmetry": 0.78, "isotope": "91Zr", "quadrupole_coupling_size_MHz": 5.19, "highest_NQR_line_MHz": 1.42}, "Zr2": {"Vzz_1e21_V_per_m2": 0.95, "asymmetry": 0.28, "isotope": "91Zr", "quadrupole_coupling_size_MHz": 4.04, "highest_NQR_line_MHz": 1.19}, "Zr3": {"Vzz_1e21_V_per_m2": 1.32, "asymmetry": 0.96, "isotope": "91Zr", "quadrupole_coupling_size_MHz": 5.64, "highest_NQR_line_MHz": 1.5}, "Mn1": {"Vzz_1e21_V_per_m2": -2.0, "asymmetry": 0.16, "Vzz_axis": "at 30° to its shortest bond (to Ni)", "isotope": "55Mn", "quadrupole_coupling_size_MHz": 16.0, "highest_NQR_line_MHz": 4.76}, "Mn2": {"Vzz_1e21_V_per_m2": -2.4, "asymmetry": 0.25, "Vzz_axis": "at 38° to its shortest bond (to Ni)", "isotope": "55Mn", "quadrupole_coupling_size_MHz": 19.1, "highest_NQR_line_MHz": 5.67}, "Mn3": {"Vzz_1e21_V_per_m2": -2.57, "asymmetry": 0.06, "Vzz_axis": "at 36° to its shortest bond (to Ni)", "isotope": "55Mn", "quadrupole_coupling_size_MHz": 20.5, "highest_NQR_line_MHz": 6.14}, "Ni1": {"Vzz_1e21_V_per_m2": -1.24, "asymmetry": 0.4, "isotope": "61Ni", "quadrupole_coupling_size_MHz": 4.85, "highest_NQR_line_MHz": 2.49}, "Ni2": {"Vzz_1e21_V_per_m2": -1.01, "asymmetry": 0.54, "isotope": "61Ni", "quadrupole_coupling_size_MHz": 3.97, "highest_NQR_line_MHz": 2.08}, "Ni3": {"Vzz_1e21_V_per_m2": -1.17, "asymmetry": 0.32, "isotope": "61Ni", "quadrupole_coupling_size_MHz": 4.6, "highest_NQR_line_MHz": 2.34}, "Ni4": {"Vzz_1e21_V_per_m2": -0.85, "asymmetry": 0.49, "isotope": "61Ni", "quadrupole_coupling_size_MHz": 3.33, "highest_NQR_line_MHz": 1.73}, "Ni5": {"Vzz_1e21_V_per_m2": -0.96, "asymmetry": 0.83, "isotope": "61Ni", "quadrupole_coupling_size_MHz": 3.76, "highest_NQR_line_MHz": 2.08}}}, "ground_state": {"method": "r²SCAN", "program": "our DFT code", "energy_above_hull_meV_per_atom": 33, "magnetic_order": "ferrimagnetic"}, "notes_on_the_results": {"notes": ["By Löwdin's projections, Mn1's d orbitals hold 5.73 electrons, and dxy + dx²−y² − (dxz + dyz)/2 − dz² is +0.05, with z along the axis of Vzz; Mn2's d orbitals hold 5.71 electrons, and dxy + dx²−y² − (dxz + dyz)/2 − dz² is +0.01, with z along the axis of Vzz; Mn3's d orbitals hold 5.69 electrons, and dxy + dx²−y² − (dxz + dyz)/2 − dz² is +0.03, with z along the axis of Vzz. These counts move charge from anions to cations, so they compare only between sites with like neighbours, and to about 0.03 electron. A positive imbalance makes Vzz more positive, but uneven p orbitals, which aren't counted, often outweigh it.", "The gradient at Ni1, Ni2, Ni3, Ni4 and Ni5 is less sure than the known error says. In our repeats of gradients over 0.3 × 10²¹ V/m² that passed our other checks, our DFT code's and VASP's sizes differed by over a quarter at 17 of 48 sites of Ni and 12 of 44 of Ir, against 4% of all others.", "At Zr1, Zr2, Zr3, Ni1, Ni2, Ni3, Ni4 and Ni5, a coarser mesh of k-points may change the gradient by up to a quarter, or by 0.04 × 10²¹ V/m² where it is small.", "Where the asymmetry is near 1, Vzz's sign and axis say little."]}, "run_times": {"this_property": ["Our DFT code, r²SCAN single point with electric field gradients, 2 runs (18 atoms, spin-polarised): 4.2 min (360 k-points) and 14 min (832 k-points) on 16 vCPUs (Intel Xeon).", "Our DFT code, r²SCAN single point (18 atoms, 360 k-points, spin-polarised): 4.2 min on 16 vCPUs (Intel Xeon).", "Together these used 5.9 vCPU-hours."]}}